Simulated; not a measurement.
{"formula": "RbCu2VS4", "space_group": "Ama2", "property": "piezoelectric response", "method": {"name": "r²SCAN, from the Berry phases and stresses of strained cells, the Born charges and the vibrations at Γ, at 0 K", "program": "dft", "known_error": "In our tests of r²SCAN on three crystals like wurtzite, d₃₃ was 2 to 20% from the measured one, and a soft crystal's coefficients, or those whose electrons' and atoms' parts largely cancel, can be much further off."}, "notes": ["The coefficients are the independent ones of one domain, in Voigt's notation, with x along a and y in the plane of a and b. e is for a held strain, and d for a free crystal. Both change sign in the inverted crystal.", "The remaining notes are on the crystal's structure and ground state.", "r²SCAN puts Cu's and Ag's filled d levels too high, so such a compound's gap is typically 0.6 to 1.1 eV too narrow, and can close."], "structure": {"cell": {"a": 7.404, "b": 18.397, "c": 5.391}, "sites": [["Rb", "4b", 0.25, 0.1826, 0], ["Cu", "4a", 0, 0, 0.2629], ["Cu", "4b", 0.25, 0.396, 0.2464], ["V", "4b", 0.25, 0.3934, 0.7468], ["S", "4b", 0.25, 0.2991, 0.5096], ["S", "4b", 0.25, 0.4927, 0.5137], ["S", "8c", 0.0095, 0.3942, 0.9814]], "relaxed_in": "r²SCAN", "starting_structure": "a measured one from the Crystallography Open Database"}, "values": {"largest_longitudinal_e_C_per_m2": 0.21, "largest_longitudinal_d_pC_per_N": 7.7, "largest_shear_d_pC_per_N": 17.9, "size_of_hydrostatic_d_pC_per_N": 1.6, "largest_longitudinal_g_mV_m_per_N": 97.1, "largest_thickness_coupling_k2_percent": 1.3, "largest_shear_thickness_coupling_k2_percent": 4.6, "largest_clamped_film_e31f_C_per_m2": 0.29, "largest_harvesting_figure_GPa": 1.1, "e_C_per_m2": {"e15": 0.21, "e24": 0.03, "e31": 0.07, "e32": 0.0, "e33": 0.09}, "d_pC_per_N": {"d15": 17.9, "d24": 1.9, "d31": 1.6, "d32": -1.0, "d33": 1.0}, "elastic_constants_GPa": {"C11": 43.1, "C12": 12.3, "C13": 11.9, "C22": 33.5, "C23": 15.3, "C33": 90.4, "C44": 14.3, "C55": 11.8, "C66": 5.3}}, "ground_state": {"method": "r²SCAN", "program": "dft", "energy_above_hull_meV_per_atom": 0, "magnetic_order": "none"}, "notes_on_the_results": {"notes": ["The longitudinal e is largest in size along (x, y, z) = (0.77, 0.00, 0.64), at +0.21 C/m². Of that, −0.24 comes from the electrons with the atoms held, and +0.45 from the atoms' shifts.", "A plate's most nearly longitudinal thickness vibration has a coupling k² of up to 1.3%, with the plate's normal along (x, y, z) = (0.84, 0.00, 0.54). Along it, the static permittivity with the cell held is 8.7, and the stiffness against stretching is 44 GPa. A shear thickness vibration's k² is up to 4.6%, with the normal along a. Its motion is along (x, y, z) = (0.00, 0.00, 1.00), with an e of 0.21 C/m² in size and a stiffness at zero field of 11.8 GPa. The static permittivity along that normal is 8.7.", "In a film that its substrate holds in the plane, the transverse coefficient e₃₁,f, which is the charge on its faces for a stretch in the plane, is up to 0.29 C/m² in size, with the film's normal along (x, y, z) = (0.93, 0.00, 0.37). With that normal, e₃₁,f is −0.29 C/m² for a stretch along (x, y, z) = (−0.37, 0.00, 0.93), against −0.05 for one across that. Of the −0.29, +0.25 comes from the electrons with the atoms held, and −0.54 from the atoms' shifts, to which the vibration at 52 cm⁻¹ (39% S, 33% Rb and 24% Cu, by kinetic energy) gives −0.30. The harvesting figure e₃₁,f²/ε is up to 1.1 GPa, with the normal along (x, y, z) = (0.93, 0.00, 0.37), where the film's relative permittivity is 8.9.", "In size, the largest longitudinal d is 7.7 pC/N, along (x, y, z) = (0.81, 0.00, 0.59). The largest voltage coefficient g of a plate with electrodes on its faces, which is d over the free crystal's permittivity, both along its normal, is 97.1 mV m/N, along (x, y, z) = (0.80, 0.00, 0.60). The largest shear coefficient of any cut is 17.9 pC/N in size, with the field along a, and the shear in a plane that contains the field. The hydrostatic coefficient, which is the polarisation that an equal pressure on all sides gives, is 1.6 pC/N in size. For a field along the polar axis, in whichever sense gives the larger result, the least of the three principal strain coefficients is −1.0 pC/N."]}, "run_times": {"this_property": ["r²SCAN DFPT Γ-point phonons, permittivity and Born charges with their ground state (16 atoms, 72 k-points, further k-points of its own for the field's response): 4.0 min on 4 vCPUs (AMD EPYC 9R45).", "r²SCAN single point with Berry-phase polarisation, 7 runs (16 atoms, 180 k-points): 7 to 59 s each on 16 vCPUs, summing to 3.1 min.", "Together these used 66 vCPU-minutes."]}}